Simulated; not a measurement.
{"series": "Core levels of the products of the adsorption of the β-diketones on amorphous Si₃N₄ with 4.3 NH₂ and 4.3 NH per nm²", "what_changes": "the end groups", "about": "These values are gathered from the members' own records, and the series may have further members that aren't given here. A pair of members is compared in the methods that have both. The methods disagree on it if two put it in opposite orders, each by more than any stated margin, and it's otherwise too close to tell if one is within that margin. Signs are counted likewise. A percentage is null where the mean size is within the margin. Agreement between methods doesn't show that they're right.", "quantities": [{"quantity": "shift of the named atom's line from the free molecule's, in eV", "methods_and_checks": ["Plane-wave PAW DFT in VASP 6.6.1, as the difference of total energies with and without a core hole, corrected on a surface for the hole's periodic images. Each functional takes the same structure, which r²SCAN+rVV10 in our DFT code relaxed, mostly from a learned potential's proposal. Each element's binding energies are tied to one measured line, so the functionals' agreement on their size shows little, and it's their changes between members that test them. The runs have a frozen core, and on our test molecules r²SCAN's 2p shifts of Al, Si, P and S were on average 6 to 7% larger than all-electron PySCF's, by up to 0.6 eV, and some metals' were off by as large a share or more. A small shift whose initial- and final-state parts nearly cancel can be off by a larger one. A member with unlike atoms of an element gives the sort that its note names. Unless the quantity names an element, that atom can be of another element from one member to the next, as the one that binds comes first. Outside metals each face has its own zero, its vacuum level, so a change of binding energy between faces includes that of their potentials, and spectra wouldn't show it as it stands. Members can differ in their site and coverage, and their own records have the known errors."], "members": [{"member": "Hhfac", "note": "1s of F in C5HF6O2 (which has no bond to the surface), bonded to C; counted from free Hhfac's F bonded to C (the mean of 6 such atoms, at 694.49 eV in r²SCAN, which lie from 694.41 to 694.63); its sort is unchecked against measurements", "r²SCAN": -2.37, "HSE06": -2.36, "PBEsol": -2.36}, {"member": "Hthd", "note": "1s of O in C11H20O2, bonded to C, and to Si of the surface; counted from free Hthd's O bonded to C; its sort is unchecked against measurements", "HSE06": -1.31}]}, {"quantity": "O 1s binding energy from the clean face's vacuum level, in eV", "methods_and_checks": ["Plane-wave PAW DFT in VASP 6.6.1, as the difference of total energies with and without a core hole, corrected on a surface for the hole's periodic images. Each functional takes the same structure, which r²SCAN+rVV10 in our DFT code relaxed, mostly from a learned potential's proposal. Each element's binding energies are tied to one measured line, so the functionals' agreement on their size shows little, and it's their changes between members that test them. The runs have a frozen core, and on our test molecules r²SCAN's 2p shifts of Al, Si, P and S were on average 6 to 7% larger than all-electron PySCF's, by up to 0.6 eV, and some metals' were off by as large a share or more. A small shift whose initial- and final-state parts nearly cancel can be off by a larger one. A member with unlike atoms of an element gives the sort that its note names. Unless the quantity names an element, that atom can be of another element from one member to the next, as the one that binds comes first. Outside metals each face has its own zero, its vacuum level, so a change of binding energy between faces includes that of their potentials, and spectra wouldn't show it as it stands. Members can differ in their site and coverage, and their own records have the known errors."], "members": [{"member": "Hhfac", "note": "1s of O in C5HF6O2 (which has no bond to the surface), bonded to C; its sort is unchecked against measurements", "r²SCAN": 535.23, "HSE06": 535.15, "PBEsol": 535.28}, {"member": "Hthd", "note": "1s of O in C11H20O2, bonded to C, and to Si of the surface; its sort is unchecked against measurements", "r²SCAN": 535.64, "HSE06": 535.62, "PBEsol": 535.76}], "agreement": {"margin": 0.1, "all methods": {"on_each_member's_sign": {"agree": 2, "disagree": 0}, "on_each_pair's_order": {"agree": 1, "disagree": 0}}, "HSE06 against r²SCAN": {"on_each_member's_sign": {"agree": 2, "disagree": 0}, "on_each_pair's_order": {"agree": 1, "disagree": 0}, "mean_difference": -0.05, "mean_absolute_difference_as_percent_of_the_mean_size": 0.0, "mean_absolute_difference_in_changes_between_members_as_percent_of_their_mean_size": 14.6}, "PBEsol against r²SCAN": {"on_each_member's_sign": {"agree": 2, "disagree": 0}, "on_each_pair's_order": {"agree": 1, "disagree": 0}, "mean_difference": 0.085, "mean_absolute_difference_as_percent_of_the_mean_size": 0.0, "mean_absolute_difference_in_changes_between_members_as_percent_of_their_mean_size": 17.1}}}, {"quantity": "C 1s binding energy from the clean face's vacuum level, in eV", "methods_and_checks": ["Plane-wave PAW DFT in VASP 6.6.1, as the difference of total energies with and without a core hole, corrected on a surface for the hole's periodic images. Each functional takes the same structure, which r²SCAN+rVV10 in our DFT code relaxed, mostly from a learned potential's proposal. Each element's binding energies are tied to one measured line, so the functionals' agreement on their size shows little, and it's their changes between members that test them. The runs have a frozen core, and on our test molecules r²SCAN's 2p shifts of Al, Si, P and S were on average 6 to 7% larger than all-electron PySCF's, by up to 0.6 eV, and some metals' were off by as large a share or more. A small shift whose initial- and final-state parts nearly cancel can be off by a larger one. A member with unlike atoms of an element gives the sort that its note names. Unless the quantity names an element, that atom can be of another element from one member to the next, as the one that binds comes first. Outside metals each face has its own zero, its vacuum level, so a change of binding energy between faces includes that of their potentials, and spectra wouldn't show it as it stands. Members can differ in their site and coverage, and their own records have the known errors."], "members": [{"member": "Hhfac", "note": "1s of C in C5HF6O2 (which has no bond to the surface), bonded to O and 2 C; its own record has a doubt; its sort is unchecked against measurements. Its energy was slow to settle, probably as electrons drifted into a level that the hole pulls down, so every functional's value may include some or all of that transfer. Its values, but for PBEsol's, are from a second start, which stops sooner, with less transfer of electrons, and where a transfer is real the first may be the better.", "r²SCAN": 291.19, "HSE06": 291.4, "PBEsol": 291.09}, {"member": "Hthd", "note": "1s of C in C11H20O2, bonded to O and 2 C, and to N of the surface; its sort is unchecked against measurements", "r²SCAN": 291.18, "HSE06": 291.32, "PBEsol": 291.2}], "agreement": {"margin": 0.1, "all methods": {"on_each_member's_sign": {"agree": 2, "disagree": 0}, "on_each_pair's_order": {"agree": 0, "disagree": 0, "too_close_to_tell": 1}}, "HSE06 against r²SCAN": {"on_each_member's_sign": {"agree": 2, "disagree": 0}, "on_each_pair's_order": {"agree": 0, "disagree": 0, "too_close_to_tell": 1}, "mean_difference": 0.175, "mean_absolute_difference_as_percent_of_the_mean_size": 0.1, "mean_absolute_difference_in_changes_between_members_as_percent_of_their_mean_size": null}, "PBEsol against r²SCAN": {"on_each_member's_sign": {"agree": 2, "disagree": 0}, "on_each_pair's_order": {"agree": 0, "disagree": 0, "too_close_to_tell": 1}, "mean_difference": -0.04, "mean_absolute_difference_as_percent_of_the_mean_size": 0.0, "mean_absolute_difference_in_changes_between_members_as_percent_of_their_mean_size": null}}}, {"quantity": "shift from the substrate's own line, of a surface atom that the species has changed, in eV", "methods_and_checks": ["Plane-wave PAW DFT in VASP 6.6.1, as the difference of total energies with and without a core hole, corrected on a surface for the hole's periodic images. Each functional takes the same structure, which r²SCAN+rVV10 in our DFT code relaxed, mostly from a learned potential's proposal. Each element's binding energies are tied to one measured line, so the functionals' agreement on their size shows little, and it's their changes between members that test them. The runs have a frozen core, and on our test molecules r²SCAN's 2p shifts of Al, Si, P and S were on average 6 to 7% larger than all-electron PySCF's, by up to 0.6 eV, and some metals' were off by as large a share or more. A small shift whose initial- and final-state parts nearly cancel can be off by a larger one. A member with unlike atoms of an element gives the sort that its note names. Unless the quantity names an element, that atom can be of another element from one member to the next, as the one that binds comes first. Outside metals each face has its own zero, its vacuum level, so a change of binding energy between faces includes that of their potentials, and spectra wouldn't show it as it stands. Members can differ in their site and coverage, and their own records have the known errors."], "members": [{"member": "Hhfac", "note": "1s of surface N bonded to 2 H and 2 Si; its sort is unchecked against measurements", "r²SCAN": 2.26, "HSE06": 2.26, "PBEsol": 2.08}, {"member": "Hthd", "note": "2p3/2 of surface Si bonded to 3 N, and to O of the species; its sort is unchecked against measurements", "r²SCAN": 0.36, "HSE06": 0.37, "PBEsol": 0.36}], "agreement": {"margin": 0.1, "all methods": {"on_each_member's_sign": {"agree": 2, "disagree": 0}, "on_each_pair's_order": {"agree": 1, "disagree": 0}}, "HSE06 against r²SCAN": {"on_each_member's_sign": {"agree": 2, "disagree": 0}, "on_each_pair's_order": {"agree": 1, "disagree": 0}, "mean_difference": 0.005, "mean_absolute_difference_as_percent_of_the_mean_size": 0.4, "mean_absolute_difference_in_changes_between_members_as_percent_of_their_mean_size": 0.5}, "PBEsol against r²SCAN": {"on_each_member's_sign": {"agree": 2, "disagree": 0}, "on_each_pair's_order": {"agree": 1, "disagree": 0}, "mean_difference": -0.09, "mean_absolute_difference_as_percent_of_the_mean_size": 6.9, "mean_absolute_difference_in_changes_between_members_as_percent_of_their_mean_size": 9.5}}}]}